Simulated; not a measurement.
{"formula": "ZnRuTaO6", "space_group": "P4_2nm", "property": "Mössbauer parameters", "of": {"nucleus": "99Ru"}, "method": {"name": "r²SCAN", "program": "dft", "known_error": "In our tests its isomer shifts missed 11 measured ones by 0.06 mm/s on average, of a range of 1.9."}, "notes": ["The parameters are for atoms at rest. Velocities are for the γ ray of 89.4 keV. The coupling is eQVzz, for the excited level's tabulated quadrupole moment Q of +231 mb (Stone, IAEA, INDC(NDS)-0833, 2021).", "The hyperfine field rests on the calculated magnetic order, leaves out its orbital and dipolar parts, which can be as large, and isn't given as a value. In our tests on two oxides, with parallel spins, it was 0.9 and 2.9 times the measured one.", "The isomer shift is against Ru metal, from the density at the nucleus by a straight line that is fitted to the measured shifts of 11 sites. Four of those are complex ions, which we calculated in salts of our own choice. We haven't compared this nucleus's calculated couplings with measured ones.", "Spin–orbit coupling is left out, which can move the gradients at and beside Ta. In our tests it moved some heavy elements' by next to nothing, and Bi's in Bi₂Se₃ by over half.", "The gradients are those of the magnetic state, whose order, uneven filling of the orbitals or slight distortion can give a site a gradient or an asymmetry that the structure's symmetry forbids.", "The gradient at Ru depends on how its open d shell is filled, which spin–orbit coupling, left out here, can change. In our tests on four salts of Fe with nearly degenerate d orbitals, the splittings were mostly 1.6 to 3 times too large.", "The remaining notes are on the crystal's structure and ground state.", "The magnetic orders were compared without spin–orbit coupling, which is strong on Ru, and can change which is lowest.", "r²SCAN can choose the wrong magnetic order, or give one to a crystal that really has none."], "caution": "The crystal's structure or ground state is in some doubt; see the notes after the results.", "values": {"sites": {"Ru": {"isomer_shift_mm_per_s": 0.04, "quadrupole_coupling_mm_per_s": 0.09, "Vzz_1e21_V_per_m2": 1.2, "asymmetry": 0.73, "Vzz_axis": "at right angles to c", "contact_hyperfine_field_T": null}}}, "structure": {"cell": {"a": 4.683, "c": 9.098}, "sites": [["Zn", "2a", 0, 0, 0], ["Ru", "2a", 0, 0, 0.3326], ["Ta", "2a", 0, 0, 0.6694], ["O", "4c", 0.189, 0.189, 0.4976], ["O", "4c", 0.2, 0.2, 0.1774], ["O", "4c", 0.2069, 0.2069, 0.8237]], "relaxed_in": "r²SCAN", "starting_structure": "a calculated one from the Alexandria database"}, "ground_state": {"method": "r²SCAN", "program": "dft", "energy_above_hull_meV_per_atom": 33, "magnetic_order": "antiferromagnetic"}, "notes_on_the_results": {"notes": ["At Ru the calculation gives a contact hyperfine field of size 47.3 T.", "By Löwdin's projections, Ru's d orbitals hold 5.89 electrons, and dxy + dx²−y² − (dxz + dyz)/2 − dz² is −0.03, with z along the axis of Vzz. These counts move charge from anions to cations, so they compare only between sites with like neighbours, and to about 0.03 electron. A positive imbalance makes Vzz more positive, but uneven p orbitals, which aren't counted, often outweigh it.", "The remaining notes are on the crystal's structure and ground state.", "Without a U, the gap in r²SCAN of a compound with moments on an open d shell can be several times too narrow."]}, "run_times": {"this_property": ["r²SCAN single point with electric field gradients (36 atoms, 100 k-points, spin-polarised): 44 s on 16 vCPUs (AMD EPYC).", "r²SCAN single point (36 atoms, 100 k-points, spin-polarised): 60 s on 16 vCPUs (AMD EPYC).", "Together these used 28 vCPU-minutes."]}}